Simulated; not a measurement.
{"formula": "La3Al4Sn2", "space_group": "P-62m", "property": "Bader charges", "method": {"name": "r²SCAN, with Bader's analysis of the density", "program": "our DFT code", "known_error": "In our tests on over 100 crystals, our DFT code's and VASP's mean charges of an element differed by 0.01 e in the median, and by about 0.3 e at most, in perchlorates, where our DFT code's match a calculation with all the electrons."}, "notes": ["Sites are numbered by element in the order of the structure's list, and are given only where an element's atoms differ by 0.05 e or more.", "A Bader charge is not an oxidation state: in a salt it's usually smaller, and in an alloy it also counts how the atoms share the space.", "Our own script averages the atoms' charges, and gives any maximum of the density on a bond between two like atoms of a non-metal or metalloid to those atoms.", "Electrons between the atoms, as in an electride, count as an atom's unless the density has a maximum there.", "The values leave out spin–orbit coupling."], "caution": "The crystal's structure or ground state is in some doubt; see the notes after the results.", "values": {"mean_charges_e": {"La": 1.25, "Al": -0.18, "Sn": -1.51}, "charges_of_unlike_sites_e": {"Al1": -0.5, "Al2": -0.08}, "mean_basin_volumes_Å3": {"La": 24.4, "Al": 21.5, "Sn": 34.8}}, "structure": {"cell": {"a": 7.623, "c": 4.547}, "sites": [["La", "3f", 0.392, 0, 0], ["Al", "1a", 0, 0, 0], ["Al", "3g", 0.776, 0, 0.5], ["Sn", "2d", "1/3", "2/3", 0.5]], "relaxed_in": "r²SCAN", "starting_structure": "a calculated one from the Alexandria database"}, "ground_state": {"method": "r²SCAN", "program": "our DFT code", "energy_above_hull_meV_per_atom": 69, "magnetic_order": "none"}, "notes_on_the_results": {"notes": ["The remaining notes are on the crystal's structure and ground state.", "The crystal lies 69 meV per atom above another structure of this formula, one from Alexandria in space group C2/m."]}, "run_times": {"this_property": ["Our DFT code, r²SCAN single point with Bader charges (9 atoms, 539 k-points): 34 s on 4 vCPUs (Intel Xeon)."]}}